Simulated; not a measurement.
{"material": "amorphous AlPO₄ on monolayer MoS₂", "family": "amorphous insulators on monolayer channels", "design": {"channel": "MoS2", "host": "P", "guest": "Al", "share": 0.5, "nitrogen": 0}, "what": "one periodic stack of amorphous AlPO₄ and monolayer MoS₂, with two interfaces", "formula": "Al21Mo12H8O88P21S24", "method": "A stack is periodic, with one perfect trigonal prismatic sheet of 12 formula units between the two faces of a film of the insulator. The film was melted and quenched alone by the learned potential PET-MAD, with every mass set to 25 u, and four hydrogens on each face, which extra anions balance (two H₂O in an oxide). Restraints kept it within 21 Å, the anions apart, and each hydrogen on an anion near its face. That potential, with D3's dispersion, laid the sheet on the film and set the stack's height. Then r²SCAN+rVV10 relaxed its atoms for up to about eight steps at Γ, and r²SCAN at one other k-point lined up the sheet and the film's middle by the potentials at their atoms. The insulator's edges are medians over 6 cells of the glass alone, which PET-MAD quenched and r²SCAN relaxed. They are from PBE0 with 1/ε∞ of exact exchange, in one snapshot of PET-MAD's zero-point and 300 K vibrations. The sheet is cut from the 2H crystal, as r²SCAN+rVV10 relaxes that. Its edges are the free sheet's in HSE06, each moved as spin–orbit coupling moves r²SCAN's. The code is our DFT code, but for the crystal, the spin–orbit shifts and the glass's ε∞, which are VASP's.", "check_against_measurements": {"summary": "This method failed its check, against 20 barriers for holes by photoemission on MoS₂ and WS₂ of one or more layers. A change of insulator was 1.31 eV off (root mean square), where 0.5 was allowed and predicting no change gives 1.28. The values were 1.0 eV off, and the worst, one each of TiO₂ and ZnO, 2.5 eV. Three changes of channel on silica were 0.95 eV off, against 0.57. Six conduction edges by internal photoemission were from 0.4 eV too low to 1.4 eV too high. These figures are from before hydrogen was tethered to the anions in the melt. The channel's gap, which the barrier for electrons subtracts, is unchecked, as are the density, the permittivity and the bonds.", "properties": {}}, "caveats": ["The barriers rest on the dipoles of the film's faces, which the potential and the assumed amount of hydrogen set, and the standard errors leave that out. The potential feels no long-range field, and nothing keeps a film unpolarised. So a stack's barriers are for the film's middle, between faces whose own can differ by 2 eV. An insulator that is grown on a sheet may meet it quite differently, and its screening of the sheet's gap isn't included.", "A stack has a gap if r²SCAN gives it over 0.3 eV at its one k-point. The others are averaged in, and the mean is unsound if they are the majority.", "By our own rule, a cell is partly crystallised if its cations' strongest Bragg peak is over half a perfect crystal's. Glassy ones have 0.15 to 0.4 of it, and some lie between.", "The hybrid's gaps of these glasses can miss those of real films by about 2 eV either way. Silica's is 9.9 eV against a measured 8.9 (Afanas'ev and Stesmans, 2000).", "The quick quench leaves defects in some films, such as molecules of water, or silicon with under four anions."], "against_photoemission": "This very pair wasn't compared. In the check's Al₂O₃ on monolayer MoS₂, the insulator's conduction edge over the channel's valence edge is 0.31 eV above one group's measured value, and the barrier for holes is 0.61 eV below one group's measured value. In the check's Al₂O₃ on multilayer MoS₂, the barrier for holes is within 0.1 eV of the median of 2 series of measurements (whose values span 0.0 eV). In the check's Al₀.₅₇Hf₀.₄₃O₁.₇₂ on multilayer MoS₂, the barrier for holes is 0.18 eV below one group's measured value. In the check's Al₀.₇₁Hf₀.₂₉O₁.₆₅ on multilayer MoS₂, the barrier for holes is 0.25 eV below one group's measured value. This design may miss by another amount.", "this_stack": {"electron_barrier_ev": 1.866, "hole_barrier_ev": 5.112, "r2scan_gap_at_one_k_point_ev": 2.131}, "mean_of_all_stacks": {"electron_barrier_ev": 3.181, "hole_barrier_ev": 3.795, "percent_with_a_gap": 75.0}, "partly_crystallised": false, "strongest_bragg_peak_of_the_cations": 0.175, "closest_pair_across_without_hydrogen": {"atoms": "S–O", "angstrom": 2.85}, "hydrogens_on_no_anion": 0, "oxygens_with_two_or_more_hydrogens": 1, "quench_ps": 14.1, "structure_from_learned_potential": {"lattice_angstrom": [[11.0, 0.0, 0.0], [-5.5, 9.526, 0.0], [0.0, 0.0, 26.629]], "sites_fractional": [["Mo", 0.1732, 0.6859, 0.0572], ["S", 0.8389, 0.3512, 0.9993], ["S", 0.8401, 0.3519, 0.1158], ["Mo", 0.3401, 0.0186, 0.0573], ["S", 0.0063, 0.6882, 0.0], ["S", 0.0065, 0.6854, 0.1163], ["Mo", 0.1723, 0.185, 0.0569], ["S", 0.8399, 0.8528, 0.9994], ["S", 0.838, 0.8519, 0.1162], ["Mo", 0.3399, 0.5196, 0.0566], ["S", 0.005, 0.1845, 0.9989], ["S", 0.0066, 0.1855, 0.1157], ["Mo", 0.507, 0.8522, 0.0576], ["S", 0.1722, 0.5188, 0.9986], ["S", 0.1735, 0.5192, 0.1152], ["Mo", 0.5072, 0.3518, 0.0564], ["S", 0.1723, 0.0175, 0.9993], ["S", 0.1741, 0.0204, 0.1157], ["Mo", 0.6729, 0.6857, 0.0573], ["S", 0.3393, 0.3519, 0.9984], ["S", 0.3413, 0.3531, 0.1139], ["Mo", 0.8395, 0.0185, 0.0578], ["S", 0.5075, 0.6869, 0.9988], ["S", 0.5057, 0.6848, 0.1154], ["Mo", 0.6729, 0.184, 0.0577], ["S", 0.3406, 0.8524, 0.9991], ["S", 0.3402, 0.8525, 0.1157], ["Mo", 0.8398, 0.519, 0.0575], ["S", 0.507, 0.1841, 0.9988], ["S", 0.5064, 0.1861, 0.1154], ["Mo", 0.0059, 0.8526, 0.0583], ["S", 0.6746, 0.5202, 0.9987], ["S", 0.672, 0.5184, 0.1153], ["Mo", 0.0062, 0.3515, 0.0572], ["S", 0.674, 0.0179, 0.9996], ["S", 0.6731, 0.0182, 0.1164], ["Al", 0.601, 0.5308, 0.6131], ["P", 0.8868, 0.8041, 0.6375], ["P", 0.4656, 0.7146, 0.7972], ["O", 0.935, 0.3556, 0.7614], ["P", 0.8115, 0.1464, 0.865], ["O", 0.6217, 0.3344, 0.4121], ["O", 0.1483, 0.8686, 0.7272], ["O", 0.4119, 0.921, 0.7093], ["O", 0.1007, 0.5328, 0.3847], ["O", 0.5646, 0.8433, 0.3939], ["O", 0.1981, 0.3599, 0.5542], ["Al", 0.4656, 0.9308, 0.4243], ["Al", 0.3056, 0.1078, 0.4796], ["Al", 0.5064, 0.833, 0.6957], ["O", 0.6771, 0.1046, 0.5878], ["O", 0.418, 0.9303, 0.5833], ["O", 0.5108, 0.8956, 0.2963], ["O", 0.3175, 0.6078, 0.7816], ["O", 0.9156, 0.6311, 0.5119], ["O", 0.3403, 0.7424, 0.4385], ["O", 0.8901, 0.182, 0.6759], ["O", 0.9108, 0.9242, 0.6719], ["O", 0.2603, 0.2499, 0.4792], ["P", 0.5427, 0.7108, 0.5316], ["P", 0.1842, 0.1219, 0.3765], ["O", 0.5108, 0.356, 0.3137], ["P", 0.5794, 0.3518, 0.5231], ["O", 0.0624, 0.2105, 0.2803], ["O", 0.3763, 0.4107, 0.868], ["O", 0.561, 0.7925, 0.7514], ["O", 0.0744, 0.2972, 0.4423], ["O", 0.8495, 0.3504, 0.4348], ["O", 0.5378, 0.6461, 0.8255], ["O", 0.4078, 0.4684, 0.6132], ["O", 0.0142, 0.1084, 0.5337], ["P", 0.5645, 0.9524, 0.59], ["O", 0.7913, 0.9525, 0.3125], ["O", 0.8582, 0.492, 0.8303], ["Al", 0.6216, 0.8517, 0.33], ["O", 0.5884, 0.6782, 0.3025], ["Al", 0.3808, 0.1892, 0.2838], ["O", 0.154, 0.3101, 0.7931], ["P", 0.1766, 0.3583, 0.2676], ["P", 0.961, 0.4754, 0.8658], ["O", 0.9547, 0.5021, 0.5807], ["O", 0.228, 0.0582, 0.4184], ["Al", 0.9321, 0.109, 0.3275], ["P", 0.6326, 0.3337, 0.6889], ["Al", 0.8357, 0.1776, 0.7432], ["O", 0.2, 0.5153, 0.6179], ["Al", 0.2912, 0.904, 0.535], ["O", 0.5725, 0.417, 0.6672], ["O", 0.0937, 0.5111, 0.8353], ["O", 0.1442, 0.4745, 0.2816], ["O", 0.3742, 0.9771, 0.4773], ["O", 0.9383, 0.851, 0.4779], ["Al", 0.6351, 0.5016, 0.4269], ["O", 0.9499, 0.264, 0.58], ["O", 0.3196, 0.4916, 0.4485], ["O", 0.8138, 0.6307, 0.4275], ["Al", 0.8199, 0.2348, 0.6249], ["O", 0.4418, 0.2163, 0.5254], ["O", 0.6936, 0.3825, 0.7412], ["O", 0.6597, 0.0784, 0.888], ["P", 0.5093, 0.0647, 0.7313], ["O", 0.3464, 0.2188, 0.2224], ["O", 0.7365, 0.317, 0.6558], ["P", 0.2235, 0.5859, 0.672], ["O", 0.743, 0.6778, 0.6455], ["O", 0.9628, 0.6085, 0.7274], ["O", 0.5877, 0.8881, 0.6373], ["P", 0.0693, 0.739, 0.6995], ["O", 0.6323, 0.4184, 0.574], ["O", 0.254, 0.7725, 0.3118], ["P", 0.2279, 0.3358, 0.4428], ["O", 0.376, 0.6198, 0.549], ["O", 0.4105, 0.9736, 0.3679], ["O", 0.2579, 0.2896, 0.3887], ["O", 0.1059, 0.0696, 0.8134], ["O", 0.3179, 0.3912, 0.2902], ["O", 0.0999, 0.1779, 0.6221], ["O", 0.2008, 0.3625, 0.2093], ["O", 0.7519, 0.1171, 0.8079], ["O", 0.5557, 0.7043, 0.4771], ["P", 0.3036, 0.4899, 0.5847], ["O", 0.3933, 0.032, 0.2791], ["Al", 0.5689, 0.0133, 0.8303], ["O", 0.1934, 0.9945, 0.5305], ["O", 0.5852, 0.8691, 0.5443], ["O", 0.4686, 0.8324, 0.83], ["P", 0.3919, 0.9188, 0.3136], ["O", 0.2431, 0.1147, 0.3267], ["Al", 0.0183, 0.9501, 0.5319], ["O", 0.9854, 0.5439, 0.9145], ["P", 0.0281, 0.5935, 0.5378], ["O", 0.1569, 0.737, 0.5519], ["O", 0.6878, 0.3106, 0.5008], ["O", 0.1602, 0.1621, 0.7207], ["Al", 0.159, 0.6417, 0.439], ["O", 0.6251, 0.1115, 0.437], ["O", 0.4977, 0.1795, 0.6998], ["O", 0.9392, 0.096, 0.7551], ["O", 0.5741, 0.4596, 0.4888], ["Al", 0.8623, 0.4653, 0.7664], ["O", 0.0752, 0.7459, 0.4387], ["O", 0.5391, 0.5511, 0.3913], ["Al", 0.4475, 0.6596, 0.4153], ["O", 0.6183, 0.6624, 0.565], ["P", 0.6936, 0.2675, 0.4427], ["O", 0.9955, 0.754, 0.6504], ["O", 0.9192, 0.8521, 0.5835], ["O", 0.6562, 0.085, 0.7208], ["O", 0.0286, 0.0647, 0.3733], ["O", 0.1663, 0.6885, 0.6687], ["O", 0.9066, 0.2376, 0.3521], ["Al", 0.006, 0.1087, 0.68], ["O", 0.489, 0.0766, 0.7874], ["Al", 0.9826, 0.3486, 0.3995], ["O", 0.8848, 0.3062, 0.8763], ["P", 0.0964, 0.1623, 0.7716], ["O", 0.38, 0.6653, 0.6764], ["O", 0.0802, 0.5393, 0.4942], ["Al", 0.1346, 0.4578, 0.7781], ["O", 0.1485, 0.4707, 0.7088], ["Al", 0.2162, 0.6014, 0.3303], ["Al", 0.4582, 0.5091, 0.3301], ["P", 0.057, 0.2191, 0.5736], ["O", 0.3632, 0.5976, 0.3528], ["P", 0.9371, 0.7175, 0.4615], ["O", 0.9021, 0.0868, 0.8758], ["H", 0.6776, 0.6961, 0.2897], ["H", 0.326, 0.142, 0.2003], ["H", 0.2528, 0.311, 0.2045], ["H", 0.574, 0.3469, 0.3365], ["H", 0.0412, 0.0608, 0.8409], ["H", 0.2875, 0.3609, 0.8505], ["H", 0.3553, 0.4015, 0.9035], ["H", 0.4743, 0.555, 0.8439]]}, "structure_after_r2scan": {"lattice_angstrom": [[11.0, 0.0, 0.0], [-5.5, 9.526, 0.0], [0.0, 0.0, 26.629]], "sites_fractional": [["Mo", 0.1927, 0.7294, 0.0565], ["S", 0.8588, 0.3948, 0.9986], ["S", 0.8602, 0.3961, 0.1156], ["Mo", 0.3599, 0.0626, 0.0565], ["S", 0.0262, 0.7308, 0.9985], ["S", 0.0266, 0.7291, 0.1156], ["Mo", 0.1925, 0.2292, 0.0563], ["S", 0.8597, 0.8956, 0.998], ["S", 0.8588, 0.8953, 0.1155], ["Mo", 0.3595, 0.5632, 0.0565], ["S", 0.0257, 0.2292, 0.9978], ["S", 0.0257, 0.2284, 0.1149], ["Mo", 0.5263, 0.8958, 0.0569], ["S", 0.1926, 0.5626, 0.9979], ["S", 0.193, 0.5629, 0.1152], ["Mo", 0.5272, 0.3959, 0.0562], ["S", 0.1924, 0.0618, 0.998], ["S", 0.1931, 0.0631, 0.115], ["Mo", 0.6928, 0.7289, 0.0566], ["S", 0.3598, 0.3963, 0.9978], ["S", 0.3607, 0.3964, 0.1144], ["Mo", 0.8596, 0.0621, 0.0567], ["S", 0.5266, 0.7297, 0.998], ["S", 0.526, 0.7288, 0.1153], ["Mo", 0.6931, 0.2289, 0.0572], ["S", 0.36, 0.8961, 0.9979], ["S", 0.3594, 0.8959, 0.1153], ["Mo", 0.8602, 0.5628, 0.0567], ["S", 0.527, 0.2287, 0.9979], ["S", 0.5263, 0.2294, 0.1152], ["Mo", 0.026, 0.8957, 0.0571], ["S", 0.6941, 0.563, 0.9978], ["S", 0.6929, 0.5622, 0.1152], ["Mo", 0.0263, 0.3958, 0.0567], ["S", 0.6935, 0.0626, 0.9988], ["S", 0.693, 0.062, 0.1157], ["Al", 0.5964, 0.5234, 0.615], ["P", 0.8824, 0.8057, 0.637], ["P", 0.4657, 0.7104, 0.7921], ["O", 0.938, 0.3726, 0.7567], ["P", 0.8123, 0.1764, 0.8604], ["O", 0.6187, 0.3077, 0.4161], ["O", 0.1496, 0.8321, 0.7343], ["O", 0.4108, 0.9177, 0.704], ["O", 0.0959, 0.5062, 0.3904], ["O", 0.5595, 0.82, 0.3972], ["O", 0.1936, 0.3481, 0.5508], ["Al", 0.4606, 0.9053, 0.429], ["Al", 0.3014, 0.0812, 0.4828], ["Al", 0.5043, 0.8293, 0.6906], ["O", 0.6694, 0.1074, 0.585], ["O", 0.4124, 0.914, 0.5852], ["O", 0.5049, 0.8727, 0.3008], ["O", 0.3119, 0.6151, 0.7795], ["O", 0.9039, 0.5997, 0.5172], ["O", 0.3364, 0.7162, 0.4438], ["O", 0.8914, 0.2051, 0.6683], ["O", 0.8871, 0.9235, 0.6682], ["O", 0.263, 0.228, 0.482], ["P", 0.5398, 0.7038, 0.5337], ["P", 0.1785, 0.0977, 0.3797], ["O", 0.5032, 0.3321, 0.3169], ["P", 0.5706, 0.3315, 0.5262], ["O", 0.0558, 0.1887, 0.2838], ["O", 0.3628, 0.4127, 0.8689], ["O", 0.5552, 0.7774, 0.7441], ["O", 0.075, 0.2761, 0.4466], ["O", 0.8463, 0.3217, 0.4412], ["O", 0.5289, 0.6301, 0.8181], ["O", 0.3993, 0.4543, 0.6119], ["O", 0.0177, 0.0932, 0.5279], ["P", 0.5663, 0.9532, 0.5888], ["O", 0.7861, 0.9293, 0.3158], ["O", 0.8866, 0.5358, 0.8231], ["Al", 0.6167, 0.8283, 0.3333], ["O", 0.5797, 0.6552, 0.3047], ["Al", 0.3734, 0.1652, 0.2864], ["O", 0.1505, 0.31, 0.7864], ["P", 0.1708, 0.3367, 0.2715], ["P", 0.966, 0.4969, 0.8628], ["O", 0.933, 0.4624, 0.5848], ["O", 0.2203, 0.0325, 0.4219], ["Al", 0.9265, 0.0859, 0.3306], ["P", 0.6242, 0.3291, 0.6889], ["Al", 0.8333, 0.1966, 0.7364], ["O", 0.1881, 0.4961, 0.6155], ["Al", 0.2783, 0.8742, 0.539], ["O", 0.5634, 0.4156, 0.6703], ["O", 0.0907, 0.4975, 0.8363], ["O", 0.1371, 0.4512, 0.2871], ["O", 0.3631, 0.9464, 0.4813], ["O", 0.9297, 0.8201, 0.48], ["Al", 0.628, 0.4732, 0.429], ["O", 0.9356, 0.2399, 0.5685], ["O", 0.3201, 0.4689, 0.4525], ["O", 0.8084, 0.5968, 0.4313], ["Al", 0.8298, 0.2664, 0.6144], ["O", 0.4385, 0.191, 0.5286], ["O", 0.6847, 0.3695, 0.742], ["O", 0.6629, 0.0837, 0.8838], ["P", 0.5053, 0.0592, 0.7279], ["O", 0.3402, 0.2, 0.2263], ["O", 0.7263, 0.3173, 0.6539], ["P", 0.2164, 0.5796, 0.6676], ["O", 0.7512, 0.6662, 0.6457], ["O", 0.9282, 0.5997, 0.7143], ["O", 0.5992, 0.8929, 0.6352], ["P", 0.0608, 0.7296, 0.6973], ["O", 0.6211, 0.4047, 0.5762], ["O", 0.2488, 0.7499, 0.3185], ["P", 0.2284, 0.3132, 0.4461], ["O", 0.3714, 0.6113, 0.5493], ["O", 0.4082, 0.9526, 0.3731], ["O", 0.255, 0.266, 0.3919], ["O", 0.0846, 0.0634, 0.8066], ["O", 0.3101, 0.3667, 0.2951], ["O", 0.0859, 0.1656, 0.6174], ["O", 0.197, 0.3484, 0.2137], ["O", 0.7523, 0.141, 0.8032], ["O", 0.5567, 0.688, 0.4799], ["P", 0.2963, 0.4759, 0.5828], ["O", 0.387, 0.0086, 0.2845], ["Al", 0.5732, 0.0165, 0.8265], ["O", 0.1844, 0.9673, 0.533], ["O", 0.5819, 0.8634, 0.5429], ["O", 0.4875, 0.8357, 0.8246], ["P", 0.3869, 0.8967, 0.3189], ["O", 0.2364, 0.0902, 0.3299], ["Al", 0.0126, 0.932, 0.531], ["O", 0.9965, 0.5724, 0.9101], ["P", 0.0146, 0.5628, 0.5429], ["O", 0.1398, 0.7055, 0.5594], ["O", 0.6861, 0.2972, 0.5053], ["O", 0.1436, 0.1515, 0.7149], ["Al", 0.1559, 0.6126, 0.4447], ["O", 0.6182, 0.0867, 0.4452], ["O", 0.4896, 0.174, 0.6978], ["O", 0.9285, 0.1063, 0.7474], ["O", 0.5622, 0.4349, 0.4903], ["Al", 0.8581, 0.4756, 0.7624], ["O", 0.0696, 0.7143, 0.4453], ["O", 0.5371, 0.5292, 0.3938], ["Al", 0.4459, 0.6363, 0.4188], ["O", 0.6137, 0.6593, 0.5698], ["P", 0.6899, 0.2434, 0.4484], ["O", 0.0152, 0.7907, 0.6515], ["O", 0.9075, 0.8445, 0.582], ["O", 0.6536, 0.0843, 0.7175], ["O", 0.0232, 0.0425, 0.3769], ["O", 0.1434, 0.6682, 0.6629], ["O", 0.8995, 0.2114, 0.357], ["Al", 0.9883, 0.1109, 0.6751], ["O", 0.4806, 0.0664, 0.7838], ["Al", 0.978, 0.3216, 0.4042], ["O", 0.8504, 0.3299, 0.8727], ["P", 0.0842, 0.162, 0.7654], ["O", 0.3725, 0.6707, 0.6663], ["O", 0.0732, 0.511, 0.5011], ["Al", 0.133, 0.4604, 0.7765], ["O", 0.1559, 0.4711, 0.7071], ["Al", 0.2111, 0.5778, 0.3353], ["Al", 0.4535, 0.4862, 0.3329], ["P", 0.0488, 0.2033, 0.5672], ["O", 0.358, 0.5734, 0.3574], ["P", 0.9293, 0.6864, 0.4656], ["O", 0.9248, 0.1435, 0.8689], ["H", 0.6598, 0.6726, 0.2848], ["H", 0.3262, 0.1329, 0.2007], ["H", 0.2495, 0.2987, 0.2068], ["H", 0.5766, 0.3281, 0.3353], ["H", 0.0347, 0.0699, 0.8365], ["H", 0.267, 0.3636, 0.857], ["H", 0.3588, 0.413, 0.9053], ["H", 0.4628, 0.5467, 0.8398]]}, "definitions": "The barrier for holes is the channel's valence edge less the insulator's, and that for electrons is the insulator's conduction edge less the channel's. By our own rule, the glass's valence edge passes over one filled level for every 20 anions, which in oxides usually puts it 0.2 to 0.7 eV under the highest, and with nitrogen can put it further. Its conduction edge passes over up to as many empty levels that are spread over fewer than ten atoms.", "run_times": ["r²SCAN and HSE06 on the channel in our DFT code, 2 runs (3 to 12 atoms): 8 to 30 s each on 16 vCPUs (AMD EPYC, Intel Xeon).", "melt, quench and vibrations of the glass with PET-MAD, 6 runs (114 atoms): 1,860 to 2,666 s each on 4 vCPUs (AMD EPYC, Intel Xeon).", "r²SCAN relaxation of the glass in our DFT code, 6 runs (114 atoms): 264 to 468 s each on 16 vCPUs (AMD EPYC, Intel Xeon).", "levels of the glass in our DFT code, once with HSE06 and twice with dielectric-dependent PBE0, 6 runs (114 atoms): 201 to 422 s each on 16 vCPUs (AMD EPYC).", "melt and quench of the film with PET-MAD, 16 runs (138 atoms): 1,365 to 2,712 s each on 4 vCPUs (AMD EPYC, Intel Xeon).", "relaxation of the sheet on the film with PET-MAD and D3, 16 runs (174 atoms): 286 to 828 s each on 4 vCPUs (AMD EPYC, Intel Xeon).", "r²SCAN+rVV10 relaxation of the stack in our DFT code, 16 runs (174 atoms): 56 to 280 s each on 16 vCPUs (AMD EPYC, Intel Xeon)."]}